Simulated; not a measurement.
{"formula": "ScMgPt", "space_group": "Pnma", "property": "orbital make-up of the electronic states", "method": {"name": "r²SCAN, with Löwdin's projections of the states", "program": "our DFT code", "known_error": "In our tests on 61 crystals, our DFT code and VASP agreed within 0.05 eV on a centre and 1 point on a share nine times in ten, but another choice of orbitals often changes a share by 10 to 60% of itself, and typically moves a centre by 0.1 eV, or by 0.3 for an early metal's d and 0.7 for a metal's p."}, "notes": ["Our DFT code projects the states on free atoms' orbitals, made orthogonal by Löwdin's method, and our own script averages over energy, so counts and shares are approximate.", "A shell's centre is the mean energy of the middle 80% of its filled states, over all its element's atoms, and its marks are the means around their 10% and 90% points. Its count includes its share of the bonds, so a formally empty shell has one too.", "Energies are from the Fermi level, and states are counted down to −12 eV, or −17 for Sc 3d. A shell may have gaps between its marks, so its centre is a mean and needn't be a level. Weight in a distant band can pull a mark far out, and the centre too.", "Densities of states are of both spins, and are converged to about 5%, except beside narrow peaks and in dips. Those at the Fermi level are averaged over about 0.1 eV, so beside a steep edge they take in its tail.", "The d shell of Sc is wide enough to take in part of the neighbours' states, so its weight in the filled states and at the Fermi level can be too high.", "These states are calculated without spin–orbit coupling, which would split Pt 5d."], "caution": "Some of these results are doubtful; see the notes after them.", "values": {"filled_shells": {"Sc 3d": {"electrons_per_atom": 1.8, "centre_eV": -2.33, "lower_mark_eV": -4.6, "upper_mark_eV": -0.2}, "Pt 5d": {"electrons_per_atom": 9.2, "centre_eV": -3.73, "lower_mark_eV": -4.4, "upper_mark_eV": -3.0}}, "states_at_the_fermi_level_per_eV_per_atom": 0.48, "mean_states_per_eV_per_atom_in_ranges_from_the_fermi_level": {"−1.5 to 0 eV": 0.41, "−0.3 to 0 eV": 0.54, "0 to 0.3 eV": 0.51, "0 to 1.5 eV": 0.71}, "shares_at_the_fermi_level_percent": {"Sc 3d": 52, "Pt 5d": 7, "the rest": 40}, "states_at_the_fermi_level_per_eV_per_atom_of_its_element": {"Sc 3d": 0.74, "Pt 5d": 0.1}}, "structure": {"cell": {"a": 6.659, "b": 4.12, "c": 8.285}, "sites": [["Sc", "4c", 0.035, 0.25, 0.1702], ["Mg", "4c", 0.1384, 0.25, 0.5604], ["Pt", "4c", 0.2367, 0.25, 0.8746]], "relaxed_in": "r²SCAN", "starting_structure": "a calculated one from the Alexandria database"}, "ground_state": {"method": "r²SCAN", "program": "our DFT code", "energy_above_hull_meV_per_atom": 0, "magnetic_order": "none"}, "notes_on_the_results": {"notes": ["Within 1.5 eV of the Fermi level the density of states, per eV and atom and averaged over about 0.1 eV, is highest (1.45) at the upper end of that range. Within 1.5 eV of the Fermi level it is lowest (0.27) at the lower end of that range.", "The rest of the states lies in shells that aren't named, such as most elements' outer s, or in no orbital, as between the atoms. At the Fermi level it is so large that the named shells are a poor description. Most metals' empty p shells aren't projected on, so their neighbours' counts and shares take in part of that weight."]}, "run_times": {"this_property": ["Our DFT code, r²SCAN single point with density of states (12 atoms, 270 k-points, 1,280-point k-mesh for the density of states): 49 s on 16 vCPUs (Intel Xeon)."]}}